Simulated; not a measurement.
{"formula": "K3LaY2Te6", "space_group": "C2/m", "property": "Bader charges", "method": {"name": "r²SCAN+rVV10, with Bader's analysis of the density", "program": "our DFT code", "known_error": "In our tests on over 100 crystals, our DFT code's and VASP's mean charges of an element differed by 0.01 e in the median, and by about 0.3 e at most, in perchlorates, where our DFT code's match a calculation with all the electrons."}, "notes": ["A Bader charge is not an oxidation state: in a salt it's usually smaller, and in an alloy it also counts how the atoms share the space.", "Our own script averages the atoms' charges, and gives any maximum of the density on a bond between two like atoms of a non-metal or metalloid to those atoms.", "The values leave out spin–orbit coupling.", "The remaining notes are on the crystal's structure and ground state.", "The gap in r²SCAN+rVV10 is typically 20 to 30% too narrow, by our tests.", "With spin–orbit coupling a gap in r²SCAN+rVV10 is usually too narrow, so it needn't be nearer the real one than the gap without."], "structure": {"cell": {"a": 7.86, "b": 13.617, "c": 8.511, "beta": 107.97}, "sites": [["K", "2a", 0, 0, 0], ["K", "4g", 0, 0.3368, 0], ["La", "2d", 0, 0.5, 0.5], ["Y", "4h", 0, 0.1672, 0.5], ["Te", "4i", 0.2268, 0, 0.7138], ["Te", "8j", 0.244, 0.3279, 0.7151]], "relaxed_in": "r²SCAN+rVV10", "starting_structure": "a calculated one from the Alexandria database"}, "values": {"mean_charges_e": {"K": 0.79, "La": 1.76, "Y": 1.89, "Te": -1.32}, "mean_basin_volumes_Å3": {"K": 22.4, "La": 23.5, "Y": 16.7, "Te": 51.5}}, "ground_state": {"method": "r²SCAN+rVV10", "program": "our DFT code", "energy_above_hull_meV_per_atom": 4, "magnetic_order": "none"}, "run_times": {"this_property": ["Our DFT code, r²SCAN+rVV10 single point with Bader charges (12 atoms, 100 k-points): 21 s on 16 vCPUs (Intel Xeon)."]}}